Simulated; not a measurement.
{"formula": "CaIn2Se4", "space_group": "I422", "property": "effective masses", "method": {"name": "r²SCAN+rVV10 without spin–orbit coupling or phonons, as the bare bands' conductivity masses, averaged over each edge's carriers at 300 K", "program": "The DFT code and BoltzTraP2 26.3.1", "known_error": "In our tests against HSE06 with spin–orbit coupling, r²SCAN's mean masses were 8% off for the electrons of 12 semiconductors and 13% off for the holes of nine, which were mostly too light."}, "notes": ["A carrier's mass is the harmonic mean over directions.", "The distance to the next band is the least at one k-point, among the states within 0.1 eV of the edge.", "Spin–orbit coupling on its heavy atoms can change the masses markedly.", "Coordinates of k are in the reciprocal axes of the conventional cell.", "The remaining notes are on the crystal's structure and ground state.", "The gap in r²SCAN+rVV10 is typically 20 to 30% too narrow, by our tests."], "caution": "Some of these results are doubtful; see the notes after them.", "values": {"electron_mass_mₑ": 0.34, "electron_masses_by_direction_mₑ": {"in the ab plane": 0.67, "along c": 0.17}, "electron_density_of_states_mass_mₑ": 0.84, "effective_density_of_conduction_states_at_300_K_per_cm3": 1.9e+19, "conduction_bottom_at": "Γ", "distance_to_the_next_conduction_band_eV": 1.35, "hole_mass_mₑ": 0.74, "hole_masses_by_direction_mₑ": {"in the ab plane": 0.57, "along c": 2.0}, "hole_density_of_states_mass_mₑ": 2.1, "effective_density_of_valence_states_at_300_K_per_cm3": 7.6e+19, "valence_top_at": "near k = (0.2, 0.2, 0)", "distance_to_the_next_valence_band_eV": 0.11}, "structure": {"cell": {"a": 7.582, "c": 6.651}, "sites": [["Ca", "2a", 0, 0, 0], ["In", "4c", 0, 0.5, 0], ["Se", "8j", 0.1866, 0.6866, 0.25]], "relaxed_in": "r²SCAN+rVV10", "starting_structure": "a calculated one from the Alexandria database"}, "ground_state": {"method": "r²SCAN+rVV10", "program": "dft", "energy_above_hull_meV_per_atom": 73, "magnetic_order": "none"}, "notes_on_the_results": {"notes": ["With spin–orbit coupling the conduction bottom is at a point near k = (0, 0, 0.5), so the electrons' masses may differ from these.", "The remaining notes are on the crystal's structure and ground state.", "Another structure of this formula, one built by analogy with a form of CaAl₂Se₄, in space group Cccm, lies 49 meV per atom below the crystal."]}, "run_times": {"this_property": ["r²SCAN+rVV10 single point with band energies, 2 runs (7 atoms, 45 k-points): 10 s (bands at 1 k-point) and 19 s (bands at 36 k-points) on 4 vCPUs (Intel Xeon).", "r²SCAN+rVV10 single point with band energies, 5 runs (7 atoms, 45 k-points): from 9 s (bands at 194 k-points) to 33 s (bands at 250 k-points) on 16 vCPUs, summing to 76 s.", "BoltzTraP2, band interpolation and Boltzmann transport (7 atoms, 5 bands, 683 irreducible k-points): 14 s on 4 vCPUs (Intel Xeon).", "Together these used 23 vCPU-minutes."]}}